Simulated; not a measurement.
{"series": "Ions by the loss of Cl from ReO2Clₙ, in the gas", "what_changes": "the number of Cl ligands, n", "about": "These values are gathered from the members' own records, and the series may have further members that aren't given here. A pair of members is compared in the methods that have both. The methods disagree on it if two put it in opposite orders, each by more than any stated margin, and it's otherwise too close to tell if one is within that margin. Signs are counted likewise. A percentage is null where the mean size is within the margin. Agreement between methods doesn't show that they're right.", "quantities": [{"quantity": "the threshold at 0 K of dissociative attachment, with the electron on what is lost, in eV", "methods_and_checks": ["A threshold is the least energy that an electron has to bring for the parts at rest, with no barrier or resonance calculated, and a negative one means that the step gives out energy. Single points in PySCF, in a triple-zeta basis with diffuse functions (quadruple zeta for CCSD(T)), on ωB97X-D3(BJ) structures, with a shared spin–orbit shift and, unless the value is vertical, zero-point energy. A member may never have been made. Each ion has the lowest form that any start reached. Other isomers weren't searched for, and may lie lower. Thresholds of attachment aren't checked against measurements."], "members": [{"member": "e⁻ + ReO2Cl → ReO2 + Cl⁻", "ωB97M-V": 1.2, "PBE0-D3(BJ)": 1.15, "r²SCAN-D4": 1.23, "B2GP-PLYP-D3(BJ)": 1.43, "CCSD(T)": 1.24}, {"member": "e⁻ + ReO2Cl2 → ReO2Cl + Cl⁻", "ωB97M-V": -0.44, "PBE0-D3(BJ)": -0.17, "r²SCAN-D4": -0.09, "B2GP-PLYP-D3(BJ)": -0.28, "CCSD(T)": -0.44}, {"member": "e⁻ + ReO2Cl3 → ReO2Cl2 + Cl⁻", "ωB97M-V": -1.79, "PBE0-D3(BJ)": -1.55, "r²SCAN-D4": -1.37, "B2GP-PLYP-D3(BJ)": -1.35, "CCSD(T)": -1.54}], "agreement": {"margin": 0.05, "all methods": {"on_each_member's_sign": {"agree": 3, "disagree": 0}, "on_each_pair's_order": {"agree": 3, "disagree": 0}}, "PBE0-D3(BJ) against ωB97M-V": {"on_each_member's_sign": {"agree": 3, "disagree": 0}, "on_each_pair's_order": {"agree": 3, "disagree": 0}, "mean_difference": 0.153, "mean_absolute_difference_as_percent_of_the_mean_size": 16.3, "mean_absolute_difference_in_changes_between_members_as_percent_of_their_mean_size": 10.7}, "r²SCAN-D4 against ωB97M-V": {"on_each_member's_sign": {"agree": 3, "disagree": 0}, "on_each_pair's_order": {"agree": 3, "disagree": 0}, "mean_difference": 0.267, "mean_absolute_difference_as_percent_of_the_mean_size": 23.3, "mean_absolute_difference_in_changes_between_members_as_percent_of_their_mean_size": 13.0}, "B2GP-PLYP-D3(BJ) against ωB97M-V": {"on_each_member's_sign": {"agree": 3, "disagree": 0}, "on_each_pair's_order": {"agree": 3, "disagree": 0}, "mean_difference": 0.277, "mean_absolute_difference_as_percent_of_the_mean_size": 24.2, "mean_absolute_difference_in_changes_between_members_as_percent_of_their_mean_size": 9.4}, "CCSD(T) against ωB97M-V": {"on_each_member's_sign": {"agree": 3, "disagree": 0}, "on_each_pair's_order": {"agree": 3, "disagree": 0}, "mean_difference": 0.0967, "mean_absolute_difference_as_percent_of_the_mean_size": 8.5, "mean_absolute_difference_in_changes_between_members_as_percent_of_their_mean_size": 8.4}}}, {"quantity": "the threshold at 0 K of dissociative ionisation, in eV", "methods_and_checks": ["A threshold is the least energy that an electron has to bring for the parts at rest, with no barrier or resonance calculated, and a negative one means that the step gives out energy. Single points in PySCF, in a triple-zeta basis with diffuse functions (quadruple zeta for CCSD(T)), on ωB97X-D3(BJ) structures, with a shared spin–orbit shift and, unless the value is vertical, zero-point energy. A member may never have been made. Each ion has the lowest form that any start reached. Other isomers weren't searched for, and may lie lower. The check that follows covers only the members that are marked as within it. On 16 measured thresholds of dissociative ionisation (of halomethanes, three hydrides and three carbonyls), ωB97M-V is off by a mean of 0.25 eV (2.1%), which passes the limit of 3% that was set beforehand, as do its trends."], "members": [{"member": "e⁻ + ReO2Cl → ReO2⁺ + Cl + 2 e⁻", "note": "The singlet of ReO2⁺ lies too close to its triplet to be sure of its spin.", "ωB97M-V": 14.12, "PBE0-D3(BJ)": 13.97, "r²SCAN-D4": 13.98, "B2GP-PLYP-D3(BJ)": 13.9, "CCSD(T)": 13.95}, {"member": "e⁻ + ReO2Cl2 → ReO2Cl⁺ + Cl + 2 e⁻", "ωB97M-V": 13.07, "PBE0-D3(BJ)": 13.05, "r²SCAN-D4": 13.02, "B2GP-PLYP-D3(BJ)": 12.95, "CCSD(T)": 12.88}, {"member": "e⁻ + ReO2Cl3 → ReO2Cl2⁺ + Cl + 2 e⁻", "ωB97M-V": 10.82, "PBE0-D3(BJ)": 10.81, "r²SCAN-D4": 10.82, "B2GP-PLYP-D3(BJ)": 10.73, "CCSD(T)": 10.78}], "agreement": {"margin": 0.05, "all methods": {"on_each_member's_sign": {"agree": 3, "disagree": 0}, "on_each_pair's_order": {"agree": 3, "disagree": 0}}, "PBE0-D3(BJ) against ωB97M-V": {"on_each_member's_sign": {"agree": 3, "disagree": 0}, "on_each_pair's_order": {"agree": 3, "disagree": 0}, "mean_difference": -0.06, "mean_absolute_difference_as_percent_of_the_mean_size": 0.5, "mean_absolute_difference_in_changes_between_members_as_percent_of_their_mean_size": 4.2}, "r²SCAN-D4 against ωB97M-V": {"on_each_member's_sign": {"agree": 3, "disagree": 0}, "on_each_pair's_order": {"agree": 3, "disagree": 0}, "mean_difference": -0.0633, "mean_absolute_difference_as_percent_of_the_mean_size": 0.5, "mean_absolute_difference_in_changes_between_members_as_percent_of_their_mean_size": 4.2}, "B2GP-PLYP-D3(BJ) against ωB97M-V": {"on_each_member's_sign": {"agree": 3, "disagree": 0}, "on_each_pair's_order": {"agree": 3, "disagree": 0}, "mean_difference": -0.143, "mean_absolute_difference_as_percent_of_the_mean_size": 1.1, "mean_absolute_difference_in_changes_between_members_as_percent_of_their_mean_size": 3.9}, "CCSD(T) against ωB97M-V": {"on_each_member's_sign": {"agree": 3, "disagree": 0}, "on_each_pair's_order": {"agree": 3, "disagree": 0}, "mean_difference": -0.133, "mean_absolute_difference_as_percent_of_the_mean_size": 1.1, "mean_absolute_difference_in_changes_between_members_as_percent_of_their_mean_size": 4.5}}}, {"quantity": "the threshold at 0 K of dissociative attachment, with the electron on what remains, in eV", "methods_and_checks": ["A threshold is the least energy that an electron has to bring for the parts at rest, with no barrier or resonance calculated, and a negative one means that the step gives out energy. Single points in PySCF, in a triple-zeta basis with diffuse functions (quadruple zeta for CCSD(T)), on ωB97X-D3(BJ) structures, with a shared spin–orbit shift and, unless the value is vertical, zero-point energy. A member may never have been made. Each ion has the lowest form that any start reached. Other isomers weren't searched for, and may lie lower. Thresholds of attachment aren't checked against measurements."], "members": [{"member": "e⁻ + ReO2Cl → ReO2⁻ + Cl", "ωB97M-V": 2.17, "PBE0-D3(BJ)": 2.31, "r²SCAN-D4": 2.52, "B2GP-PLYP-D3(BJ)": 2.49, "CCSD(T)": 2.3}, {"member": "e⁻ + ReO2Cl2 → ReO2Cl⁻ + Cl", "ωB97M-V": 0.61, "PBE0-D3(BJ)": 0.9, "r²SCAN-D4": 1.11, "B2GP-PLYP-D3(BJ)": 0.93, "CCSD(T)": 0.69}, {"member": "e⁻ + ReO2Cl3 → ReO2Cl2⁻ + Cl", "ωB97M-V": -1.24, "PBE0-D3(BJ)": -0.79, "r²SCAN-D4": -0.36, "B2GP-PLYP-D3(BJ)": -0.59, "CCSD(T)": -0.93}], "agreement": {"margin": 0.05, "all methods": {"on_each_member's_sign": {"agree": 3, "disagree": 0}, "on_each_pair's_order": {"agree": 3, "disagree": 0}}, "PBE0-D3(BJ) against ωB97M-V": {"on_each_member's_sign": {"agree": 3, "disagree": 0}, "on_each_pair's_order": {"agree": 3, "disagree": 0}, "mean_difference": 0.293, "mean_absolute_difference_as_percent_of_the_mean_size": 21.9, "mean_absolute_difference_in_changes_between_members_as_percent_of_their_mean_size": 9.1}, "r²SCAN-D4 against ωB97M-V": {"on_each_member's_sign": {"agree": 3, "disagree": 0}, "on_each_pair's_order": {"agree": 3, "disagree": 0}, "mean_difference": 0.577, "mean_absolute_difference_as_percent_of_the_mean_size": 43.0, "mean_absolute_difference_in_changes_between_members_as_percent_of_their_mean_size": 15.5}, "B2GP-PLYP-D3(BJ) against ωB97M-V": {"on_each_member's_sign": {"agree": 3, "disagree": 0}, "on_each_pair's_order": {"agree": 3, "disagree": 0}, "mean_difference": 0.43, "mean_absolute_difference_as_percent_of_the_mean_size": 32.1, "mean_absolute_difference_in_changes_between_members_as_percent_of_their_mean_size": 9.7}, "CCSD(T) against ωB97M-V": {"on_each_member's_sign": {"agree": 3, "disagree": 0}, "on_each_pair's_order": {"agree": 3, "disagree": 0}, "mean_difference": 0.173, "mean_absolute_difference_as_percent_of_the_mean_size": 12.9, "mean_absolute_difference_in_changes_between_members_as_percent_of_their_mean_size": 6.7}}}]}